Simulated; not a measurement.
{"reaction": "GeH3(iPr) → GeH2 + C3H8", "what": "Reductive elimination of H–iPr from isopropylgermane, in the gas", "ligands": {"iPr": "isopropyl"}, "about": "Each species is calculated as one uncharged molecule in vacuum, in its lowest form found, whatever its form in a real solid, liquid or vapour. Molecules are chosen to fill series, and some have never been made.", "series": ["Reductive elimination of H–iPr from MH3(iPr), in the gas", "Reductive elimination of H–X from GeH3X, in the gas"], "method": {"program": "The DFT code, in Gaussian basis sets, with all electrons and scalar relativity (X2C).", "structures": "Shapes, conformers and spins were searched with the learned potential OrbMol-v2. The lowest few of each spin were then relaxed in PBE0-D3(BJ), which also gave the harmonic vibrations. That used x2c-TZVPPall on C and H, and the energies' basis on other atoms.", "energies": "Single points on those structures, each with a search for lower electronic states, in x2c-TZVPPall (quadruple zeta from K on) with added diffuse functions, and with no counterpoise correction. Open shells are unrestricted, and so is a singlet where that lowers it. Each species has the spin that is lowest in ωB97M-V, which is the main method. ωB97M(2) is a double hybrid.", "CCSD(T)": "On restricted Hartree–Fock orbitals, in x2c-TZVPPall, plus MP2's change on going to x2c-QZVPPall with added diffuse functions. Hf to Hg instead have cc-pwCVTZ-PP and cc-pwCVQZ-PP, with core potentials. The valence is correlated, with any shells just under it, and the rest is frozen. It isn't extrapolated to a complete basis.", "thermal_terms": "An ideal gas at 1 bar, of rigid rotors with PBE0-D3(BJ)'s unscaled harmonic vibrations. The entropy of modes under about 100 cm⁻¹ is damped by Grimme's formula. Only one conformer counts, so entropies and free energies of floppy molecules are rough. All the methods share these terms, and the spin–orbit shift.", "charges_and_bond_orders": "Intrinsic charges and spin populations come from the DFT code's own form of intrinsic atomic orbitals, and bond orders are Wiberg–Mayer indices in similar orbitals.", "spin_orbit_coupling": "Only degenerate radicals' first-order lowering is counted, from their PBE0 orbitals, or for a free atom from the DFT code's built-in PBE atom."}, "check_against_measurements": "This reaction counts as unchecked, as the check had too few cases like it. On 16 measured enthalpies of reductive elimination (of H2, CH4, SiH4 or a halogen, mostly from groups 13 and 14), ωB97M-V is off by a mean of 11 kJ/mol (3.7%), and passes the marks that were set beforehand.", "check_of_the_search": "Of 139 random reactions that were searched again, with 2.5 times the effort and other random starts, 0 of 263 species and 2 of 32 saddles came out over 4 kJ/mol lower. The largest fall in a barrier was 41 kJ/mol (13%). The reaction enthalpies moved by a mean of 0.1 kJ/mol (0.04%). That leaves out 1 whose repeat hadn't ended.", "products_less_reactants": {"enthalpy_at_298_K_kJ_per_mol": {"ωB97M-V": 124.3, "PBE0-D3(BJ)": 138.4, "r²SCAN-D4": 144.5, "ωB97M(2)": 135.7, "CCSD(T)": 132.5}, "agreement": "The 5 values agree on its sign. They span 20 kJ/mol, or 16% of ωB97M-V's.", "its_parts_kJ_per_mol": {"ωB97M-V electronic energy": 126.4, "spin–orbit shift": 0.0, "PBE0-D3(BJ) zero-point energy": -5.8, "heating to 298 K": 3.7}, "PBE0-D3(BJ)_entropy_at_298_K_J_per_mol_K": 150, "ωB97M-V_Gibbs_energy_at_1_bar_kJ_per_mol": {"298 K": 80, "500 K": 49, "700 K": 20}, "D3(BJ)_dispersion's_part_of_PBE0's_value_kJ_per_mol": 9.2}, "barrier": {"path": "One step, in the reactant's spin, in which a hydrogen moves from the centre to the ligand, which leaves. No other mechanism was searched, and one may be faster.", "search": "It's the lowest found in 16 tries with the learned potential OrbMol-v2, refined in PBE0-D3(BJ). Only the potential's own saddle, which lies close by, was followed downhill to both sides.", "check_against_measurements": "A check on 9 measured activation energies (of β-hydride elimination from alkyls of B, Al and Ga, and of the decay of SiH4, Si2H6 and GeH4) missed its marks, as only 5 gave a saddle in PBE0. With ωB97M-V added for such saddles, 9 of the same cases give one, and ωB97M-V is off by a mean of 10 kJ/mol (6.3%), and most on Si2H6, whose saddle lies under its products. Its changes between like molecules are 83% off, and too few are clear for a verdict.", "from_the_separate_reactants_to_the_saddle_without_tunnelling": {"enthalpy_at_298_K_kJ_per_mol": {"ωB97M-V": 251.5, "PBE0-D3(BJ)": 237.8, "r²SCAN-D4": 225.9, "ωB97M(2)": 254.2, "CCSD(T)": 239.8}, "agreement": "The 5 values agree on its sign. They span 28 kJ/mol, or 11% of ωB97M-V's.", "its_parts_kJ_per_mol": {"ωB97M-V electronic energy": 257.5, "spin–orbit shift": 0.0, "PBE0-D3(BJ) zero-point energy": -6.2, "heating to 298 K": 0.2}, "PBE0-D3(BJ)_entropy_at_298_K_J_per_mol_K": 9, "ωB97M-V_Gibbs_energy_at_1_bar_kJ_per_mol": {"298 K": 249, "500 K": 248, "700 K": 247}, "D3(BJ)_dispersion's_part_of_PBE0's_value_kJ_per_mol": -0.8}, "saddle_in_PBE0-D3(BJ)": {"imaginary_wavenumber_cm⁻¹": 1092, "breaking": [{"bond": "Ge–H", "length_Å": 1.53, "order": 0.76}, {"bond": "Ge–C", "length_Å": 2.373, "order": 0.75}], "forming": [{"bond": "C–H", "length_Å": 1.677, "order": 0.2}], "moving_hydrogen's_intrinsic_charge_e": 0.06, "centre's_intrinsic_charge_e": 0.1, "atoms_Å": "Ge 0.000 0.000 0.000; H 0.677 0.959 0.983; H -1.490 0.295 -0.186; H 0.217 -1.433 0.499; C -1.505 -0.591 2.674; C -1.869 0.215 1.446; C -2.058 1.686 1.720; H -2.305 -0.491 3.423; H -1.387 -1.650 2.453; H -0.580 -0.231 3.125; H -2.769 -0.209 0.992; H -1.187 2.107 2.225; H -2.228 2.264 0.809; H -2.926 1.839 2.373"}}, "rates": {"method": "Transition-state theory for this one path, with no tunnelling or recrossing. It's capped where the step or its reverse would outrun the collisions of hard spheres 5 Å across. It's the forward rate alone, in the high-pressure limit, so a small molecule at a reactor's pressure can be far slower, and a surface far faster. The rates aren't checked against measurements, and an error of 10 kJ/mol changes one 8-fold at 300 °C. The methods share their entropies, whose error can be tenfold too, and isn't in the spread.", "200 °C": {"log10_of_the_rate_per_s": {"ωB97M-V": -14.4, "PBE0-D3(BJ)": -12.8, "r²SCAN-D4": -11.5, "ωB97M(2)": -14.7, "CCSD(T)": -13.1}, "spread_across_methods_in_powers_of_ten": 3.1, "in_ωB97M-V": {"set_by": "the saddle", "ΔH_kJ_per_mol": 251, "log10_of_the_prefactor_of_exp(−ΔH/RT)_per_s": 13.4}}, "300 °C": {"log10_of_the_rate_per_s": {"ωB97M-V": -9.5, "PBE0-D3(BJ)": -8.2, "r²SCAN-D4": -7.1, "ωB97M(2)": -9.7, "CCSD(T)": -8.4}, "spread_across_methods_in_powers_of_ten": 2.6, "in_ωB97M-V": {"set_by": "the saddle", "ΔH_kJ_per_mol": 251, "log10_of_the_prefactor_of_exp(−ΔH/RT)_per_s": 13.4}}, "400 °C": {"log10_of_the_rate_per_s": {"ωB97M-V": -6.0, "PBE0-D3(BJ)": -4.9, "r²SCAN-D4": -4.0, "ωB97M(2)": -6.2, "CCSD(T)": -5.1}, "spread_across_methods_in_powers_of_ten": 2.2, "in_ωB97M-V": {"set_by": "the saddle", "ΔH_kJ_per_mol": 250, "log10_of_the_prefactor_of_exp(−ΔH/RT)_per_s": 13.4}}}, "species": [{"species": "GeH3(iPr)", "name": "isopropylgermane", "formula": "C3H10Ge", "spin": "singlet", "starts_relaxed": {"by the learned potential": 16, "by DFT, until clearly higher": 1}, "in_PBE0-D3(BJ)": {"bonds_to_the_centre": [{"ligand": "H", "count": 3, "distances_Å": {"Ge–H": 1.533}, "bond_order": 0.96, "relaxed_force_constant_N_per_m": 262, "ligand's_intrinsic_charge_e": -0.1}, {"ligand": "iPr", "count": 1, "distances_Å": {"Ge–C": 1.962}, "bond_order": 0.92, "relaxed_force_constant_N_per_m": 244, "ligand's_intrinsic_charge_e": -0.19}], "angles_degrees": {"C–Ge–H": [109, 111], "H–Ge–H": [108, 109]}, "centre's_charge_e": {"intrinsic": 0.47, "Bader": 1.4}, "dipole_moment_D": 0.9, "highest_filled_level_eV": -7.9, "orbital_gap_eV": 7.67, "zero_point_energy_kJ_per_mol": 305.8, "entropy_at_298_K_J_per_mol_K": 339, "strongest_harmonic_infrared_bands_[cm⁻¹,km/mol]": [[830, 167], [888, 60], [2128, 226], [2134, 151], [3029, 68]], "atoms_Å": "Ge 0.000 0.000 0.000; H 1.224 0.702 0.599; H -0.330 0.658 -1.343; H 0.356 -1.470 -0.246; C -1.197 -0.541 2.558; C -1.511 0.155 1.242; C -1.886 1.614 1.451; H -2.049 -0.481 3.242; H -0.957 -1.597 2.419; H -0.346 -0.070 3.059; H -2.346 -0.362 0.758; H -1.061 2.173 1.902; H -2.148 2.110 0.514; H -2.744 1.702 2.125"}}, {"species": "GeH2", "name": "germylene", "formula": "H2Ge", "spin": "singlet", "spins_tried": ["singlet", "triplet"], "starts_relaxed": {"by the learned potential": 18, "by DFT, until clearly higher": 6}, "in_PBE0-D3(BJ)": {"bonds_to_the_centre": [{"ligand": "H", "count": 2, "distances_Å": {"Ge–H": 1.589}, "bond_order": 0.99, "relaxed_force_constant_N_per_m": 214, "ligand's_intrinsic_charge_e": -0.1}], "angles_degrees": {"H–Ge–H": [91]}, "centre's_charge_e": {"intrinsic": 0.2, "Bader": 0.81}, "dipole_moment_D": 0.24, "highest_filled_level_eV": -6.96, "orbital_gap_eV": 3.93, "zero_point_energy_kJ_per_mol": 28.4, "entropy_at_298_K_J_per_mol_K": 220, "strongest_harmonic_infrared_bands_[cm⁻¹,km/mol]": [[932, 56], [1906, 318], [1917, 357]], "atoms_Å": "Ge 0.000 0.000 0.000; H 1.074 0.072 -1.170; H 0.936 -0.985 0.825"}}, {"species": "C3H8", "name": "propane", "formula": "C3H8", "smiles": "CCC", "spin": "singlet"}], "run_times": ["search over shapes, conformers and spins, with the learned potential OrbMol-v2, 3 runs (3 to 14 atoms): 16 to 37 s each on 4 vCPUs (AMD EPYC).", "PBE0-D3(BJ) relaxations and vibrations, in the DFT code, 3 runs (3 to 14 atoms): 12 to 130 s each on 4 vCPUs (AMD EPYC).", "single points in four functionals, with PBE0's charges and bond orders, in the DFT code, 4 runs (3 to 14 atoms): 13 to 112 s each on 4 vCPUs (AMD EPYC).", "CCSD(T) in a triple-zeta basis, and MP2 in a quadruple-zeta one, in the DFT code, 2 runs (14 atoms): 46 to 52 s each on 16 vCPUs (AMD EPYC, Intel Xeon).", "CCSD(T) in a triple-zeta basis, and MP2 in a quadruple-zeta one, in the DFT code (3 atoms): 5 s on 4 vCPUs (AMD EPYC).", "CCSD(T) in a triple-zeta basis, and MP2 in a quadruple-zeta one, in the DFT code (11 atoms): 12 s on 8 vCPUs (AMD EPYC).", "search for the saddle point, with the learned potential OrbMol-v2 (14 atoms): 124 s on 4 vCPUs (AMD EPYC).", "PBE0-D3(BJ) saddle search and vibrations, in the DFT code (14 atoms): 95 s on 4 vCPUs (AMD EPYC)."]}